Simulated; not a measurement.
{"formula": "ZnV0.5Fe1.5O4", "space_group": "Fd-3m", "property": "random alloy", "of": {"alloy": "Zn(V1-xFex)2O4", "x": 0.75}, "method": {"name": "r²SCAN+U (U = 2.5 eV on Fe and 1 eV on V) on a special quasirandom cell of 56 atoms, at 0 K and without the entropy of mixing; the gap is HSE06's without spin–orbit coupling, from that cell's highest filled level to its lowest empty one", "program": "The DFT code, and icet 4.0 for the arrangement", "known_error": "In our tests on 44 magnetic insulators of 3d metals, HSE06 missed the measured gap, mostly an edge of absorption, by 0.7 eV on average, and was usually too wide."}, "notes": ["The gap is that of one small arrangement, whose outermost levels may lie on a few atoms, so it can differ in a larger cell.", "r²SCAN+U can choose the wrong magnetic order for an end member, or give one to a crystal that really has none.", "The cell holds only 4 V atoms, so it is a rough stand-in for a random alloy.", "The distances are means over each shared site's 6 nearest atoms.", "The formation energy is relative to hcp Zn, Fe's fitted energy, V's fitted energy and O₂'s fitted energy."], "values": {"band_gap_eV": 1.94, "mixing_energy_meV_per_atom": 3.0, "interaction_parameter_eV_per_shared_site": 0.056, "formation_energy_eV_per_atom": -1.861, "net_spin_moment_μB_per_atom": 0.0, "mean_sizes_of_spin_moments_in_atomic_spheres_μB": {"Fe": 3.99, "V": 1.5, "O": 0.14}, "density_g_per_cm3": 5.27, "volume_Å3_per_atom": 10.74, "volume_above_vegards_law_percent": 0.0, "mean_nearest_neighbour_distances_Å": {"V–O": 2.02, "Fe–O": 2.03}}, "structure": {"origin_choice": 2, "cell": {"a": 8.44}, "sites": [["Zn", "8a", 0.125, 0.125, 0.125], [{"V": 0.25, "Fe": 0.75}, "16d", 0.5, 0.5, 0.5], ["O", "32e", 0.26, 0.26, 0.26]], "relaxed_in": "r²SCAN+U", "starting_structure": "one between the relaxed ZnV2O4 and ZnFe2O4, both begun in the structure of ZnV2O4, which is a measured one from the Crystallography Open Database"}, "ground_state": {"method": "r²SCAN+U", "program": "dft", "energy_above_hull_meV_per_atom": 3}, "notes_on_the_results": {"notes": ["The cell's spins were started in the antiferromagnetic order that was found for ZnFe2O4, with its ions' orbitals filled as in the end members. No other start was tried, so a lower state may exist, and a real alloy's spins may be disordered. The mixing energy is taken from each end member's own lowest state, which for ZnV2O4 is antiferromagnetic.", "The structure is the supercell's average, in ZnV2O4's symmetry, and the atoms lie up to 0.04 Å from its sites. A learned potential took the relaxation's first steps, and DFT finished it.", "Another structure of this formula, one built by analogy with a form of Zn₂Fe₃CrO₈, in space group R-3m, lies 3 meV per atom below the crystal, which counts as a tie, and has nearly the same volume."]}, "run_times": {"this_property": ["r²SCAN+U single point (14 atoms, 4×4×4 k-mesh, spin-polarised): 6 s on 4 vCPUs (AMD EPYC 9R45).", "r²SCAN+U search for the lowest filling of the orbitals, 4 runs (spin-polarised, light settings): from 15 s to 15 min (both of those: 28 atoms, 8 k-points) on 4 vCPUs, summing to 20 min.", "r²SCAN+U single point, 15 runs: from 5 s (14 atoms, 4×4×4 k-mesh, light settings) to 64 s (14 atoms, 4×4×4 k-mesh, spin-polarised) on 4 vCPUs, summing to 6.3 min.", "r²SCAN+U single point (28 atoms, 32 k-points, spin-polarised, light settings): 12 s on 16 vCPUs (AMD EPYC).", "r²SCAN+U relaxation, 3 runs (14 atoms, 5×5×5 k-mesh, spin-polarised): from 17 s (3 steps) to 49 s (10 steps) on 4 vCPUs (Intel Xeon), summing to 1.8 min.", "r²SCAN+U relaxation, 2 runs (spin-polarised, 2 steps): 4 s (14 atoms, 288 k-points) and 4 s (28 atoms, 150 k-points) on one H100 GPU.", "r²SCAN+U relaxation (28 atoms, 36 k-points, spin-polarised, 9 steps): 30 s on 16 vCPUs (Intel Xeon).", "r²SCAN+U single point with band energies, 3 runs (28 atoms, 150 k-points, spin-polarised): from 41 s (bands at 10 k-points) to 87 s (bands at 54 k-points) on 4 vCPUs (AMD EPYC 9R45), summing to 2.9 min.", "The learned potential PET-OMat, first guess at the structure, which DFT may not use (28 atoms): 12 s on 4 vCPUs (AMD EPYC).", "r²SCAN+U single point, 11 runs (28 atoms): from 13 s (36 k-points, light settings) to 29 s (36 k-points, spin-polarised) on 4 vCPUs (AMD EPYC), summing to 3.7 min.", "r²SCAN+U single point, 23 runs (spin-polarised): from 8 s (28 atoms, 36 k-points, light settings) to 5.7 min (56 atoms, 96 k-points) on 16 vCPUs (AMD EPYC), summing to 11 min.", "r²SCAN+U relaxation, 11 runs (spin-polarised): from 18 s (28 atoms, 36 k-points, 2 steps) to 4.8 min (56 atoms, 3×3×3 k-mesh, 7 steps) on 16 vCPUs (AMD EPYC), summing to 11 min.", "r²SCAN+U single point with band energies, 4 runs (spin-polarised): from 33 s (28 atoms, 150 k-points, bands at 28 k-points) to 9.2 min (56 atoms, 96 k-points, bands at 155 k-points) on 16 vCPUs (AMD EPYC), summing to 17 min.", "The learned potential PET-OMat, relaxations of the shaken end members, with the choice of their supercell (56 atoms): 39 s on 4 vCPUs (Intel Xeon).", "icet and the learned potential PET-OMat, search for a special quasirandom structure, and its relaxation to start DFT from (56 atoms): 34 s on 4 vCPUs (Intel Xeon).", "HSE06 single point (56 atoms, 12 k-points, spin-polarised): 3.4 min on 32 vCPUs (AMD EPYC).", "Together these used 15 vCPU-hours and 8 s of an H100.", "Its runs, timed or not, include those on its pure end members."]}}